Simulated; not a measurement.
{"formula": "K2CuBr2Cl2", "space_group": "Fmmm", "property": "electric field gradients and quadrupole couplings", "method": {"name": "r²SCAN+U+rVV10 (U = 3 eV on Cu)", "program": "dft", "known_error": "In our tests on 74 crystals, none a known magnet or with a U, 83 quadrupole couplings lay typically 10% from the measured ones, but small ones can be far off, and in four salts with nearly degenerate d orbitals Fe's Mössbauer splittings were mostly 1.6 to 3 times too large."}, "notes": ["The gradients are for atoms at rest. Vzz is the tensor's principal value of largest size. A coupling is the size of eQVzz/h, for the isotope's tabulated quadrupole moment Q (Stone, IAEA, INDC(NDS)-0833, 2021).", "The gradients are those of the magnetic state, whose order, uneven filling of the orbitals or slight distortion can give a site a gradient or an asymmetry that the structure's symmetry forbids. Where it makes a site's atoms differ, the largest is given. An NQR line leaves out the hyperfine field of that order, which would split it.", "The remaining notes are on the crystal's structure and ground state.", "A non-collinear magnetic order, of which none was calculated, may be lower.", "In our tests on five chlorides and bromides, the gap in r²SCAN with a U was up to 1.5 eV too narrow.", "r²SCAN+U+rVV10 can choose the wrong magnetic order, or give one to a crystal that really has none."], "caution": "Some of these results are doubtful; see the notes after them.", "structure": {"cell": {"a": 8.181, "b": 9.469, "c": 10.754}, "sites": [["K", "8f", 0.25, 0.25, 0.25], ["Cu", "4a", 0, 0, 0], ["Br", "8h", 0, 0.259, 0], ["Cl", "8i", 0, 0, 0.2099]], "relaxed_in": "r²SCAN+U+rVV10 (U = 3 eV on Cu)", "starting_structure": "a calculated one from the Alexandria database"}, "values": {"sites": {"K": {"Vzz_1e21_V_per_m2": 0.39, "asymmetry": 0.96, "isotope": "39K", "quadrupole_coupling_size_MHz": 0.572, "highest_NQR_line_MHz": 0.327}, "Cu": {"Vzz_1e21_V_per_m2": -6.23, "asymmetry": 0.13, "Vzz_axis": "along a", "isotope": "63Cu", "quadrupole_coupling_size_MHz": 33.1, "highest_NQR_line_MHz": 16.6}, "Br": {"Vzz_1e21_V_per_m2": 28.1, "asymmetry": 0.18, "isotope": "79Br", "quadrupole_coupling_size_MHz": 210, "highest_NQR_line_MHz": 105}, "Cl": {"Vzz_1e21_V_per_m2": 12.6, "asymmetry": 0.36, "isotope": "35Cl", "quadrupole_coupling_size_MHz": 24.8, "highest_NQR_line_MHz": 12.7}}}, "ground_state": {"method": "r²SCAN+U+rVV10", "program": "dft", "energy_above_hull_meV_per_atom": 18, "magnetic_order": "antiferromagnetic"}, "notes_on_the_results": {"notes": ["By Löwdin's projections, Cu's d orbitals hold 9.50 electrons, and dxy + dx²−y² − (dxz + dyz)/2 − dz² is −0.44, with z along the axis of Vzz. These counts move charge from anions to cations, so they compare only between sites with like neighbours, and to about 0.03 electron. A positive imbalance makes Vzz more positive, but uneven p orbitals, which aren't counted, often outweigh it.", "Where the asymmetry is near 1, Vzz's sign and axis say little.", "The remaining notes are on the crystal's structure and ground state.", "The electrons with a U may settle in several states, and this is the lowest that a search found in this cell."]}, "run_times": {"this_property": ["r²SCAN+U+rVV10 single point with electric field gradients (14 atoms, 108 k-points, spin-polarised): 15 s on 16 vCPUs (Intel Xeon).", "r²SCAN+U+rVV10 single point (14 atoms, 108 k-points, spin-polarised): 19 s on 16 vCPUs (Intel Xeon).", "Together these used 9.1 vCPU-minutes."]}}